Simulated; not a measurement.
{"formula": "YScSeS", "space_group": "R3m", "property": "electric field gradients and quadrupole couplings", "method": {"name": "r²SCAN", "program": "dft", "known_error": "In our tests on 74 crystals, 83 quadrupole couplings of various elements lay typically 10% from the measured ones, and within 25% four times in five, though small ones can be far off."}, "notes": ["The gradients are for atoms at rest. Vzz is the tensor's principal value of largest size. A coupling is the size of eQVzz/h, for the isotope's tabulated quadrupole moment Q (Stone, IAEA, INDC(NDS)-0833, 2021)."], "caution": "Some of these results are doubtful; see the notes after them.", "values": {"sites": {"Y": {"Vzz_1e21_V_per_m2": -0.97, "asymmetry": 0.0}, "Sc": {"Vzz_1e21_V_per_m2": -0.24, "asymmetry": 0.0, "Vzz_axis": "along c", "isotope": "45Sc", "quadrupole_coupling_size_MHz": 1.27, "highest_NQR_line_MHz": 0.273}, "Se": {"Vzz_1e21_V_per_m2": 2.79, "asymmetry": 0.0}, "S": {"Vzz_1e21_V_per_m2": -0.92, "asymmetry": 0.0, "isotope": "33S", "quadrupole_coupling_size_MHz": 1.54, "highest_NQR_line_MHz": 0.771}}}, "structure": {"cell": {"a": 3.795, "c": 20.123}, "sites": [["Y", "3a", 0, 0, 0], ["Sc", "3a", 0, 0, 0.1855], ["Se", "3a", 0, 0, 0.4282], ["S", "3a", 0, 0, 0.5895]], "relaxed_in": "r²SCAN", "starting_structure": "a calculated one from the Alexandria database"}, "ground_state": {"method": "r²SCAN", "program": "dft", "energy_above_hull_meV_per_atom": 56, "magnetic_order": "none"}, "notes_on_the_results": {"notes": ["At Y, Se and S, a coarser mesh of k-points may change the gradient by up to a quarter, or by 0.04 × 10²¹ V/m² where it is small.", "The remaining notes are on the crystal's structure and ground state.", "Another structure of this formula, one from our own calculations in space group P6_3mc, lies 51 meV per atom below the crystal."]}, "run_times": {"this_property": ["r²SCAN single point with electric field gradients, 2 runs (4 atoms): 11 s (5,324 k-points) and 25 s (13,500 k-points) on 16 vCPUs (AMD EPYC)."]}}